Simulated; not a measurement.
{"material": "amorphous SiO₂/largely crystalline HfO₂ with an oxide layer of 75% Mo and 25% Pa", "family": "dipole layers between amorphous silica and largely crystalline hafnia", "design": {"dopant": "Pa", "codopant": "Mo", "share": 75}, "added_cations_1e14_per_cm2": {"Mo": 5.44, "Pa": 1.81}, "method": "Learned potentials made this structure. NEP89 quenched the two films, and PET-MAD relaxed them, and then, with every mass set to 25 u, melted the middle of the stack at 5000 K, held it at 3200 K for 4.5 ps, cooled it to 1400 K in 9 ps and then to 100 K, and relaxed it. r²SCAN in our DFT code at 500 eV (PAW, Γ point, dipole correction) then relaxed it for up to 12 steps, towards 0.12 eV/Å. Atoms tagged 0 stayed where the potentials put them, and those tagged 2 moved as one body. The undoped stacks' and crystalline oxides' values were calculated beforehand in our DFT code, with the same PAW files. A threshold shift is the vacuum step of a blank, which is the same stack with a layer of HfO₂, less this stack's. Each film's order is measured by the strongest Bragg peak of its outermost 12 cations, which is 1 in a perfect crystal. With only that many atoms, even a glass has a sizeable peak by chance. They are mostly atoms that are held during the melt, so either film can be less ordered nearer the layer. A cell counts only if a chain of bonds to oxygen joins the silica to the hafnia. By our own rule, a bond is within 1.25 times the sum of two covalent radii, or 3.1 Å for Ag, Cd, Hg, Tl, Pb, Bi and Po. This test wasn't applied to the blank's cells, or to those of the check against measurements.", "check_against_measurements": {"summary": "This method missed its check against measured shifts twice. At first, against the stack with no layer, only three of La, Al, Y, Mg and Sc had the right sign, where four were asked. The blank was brought in after that, and Ti, Ta, Sr and three lanthanides were tried, the last with Y standing in for them in the melt. Differences between layers were then 0.32 V off (root mean square), where 0.25 was allowed and predicting no change gives 0.44. Against the blank, ten of the 11 shifts were too negative, and two of the three measured as positive weren't reproduced. The most negative shift was about twice the largest reported for it, and for the four new elements with negative measured shifts, differences were no better than predicting none. So the check supports a large change's direction, and not its size. Most measured doses are unknown, and two values are inferred from abstracts. The other elements, and the gap, thickness and energy, are unchecked.", "properties": {"threshold shift": {"bar": "missed, with differences between layers 0.32 V off, where 0.25 was allowed and predicting no change gives 0.44, and two of three measured positive shifts not reproduced", "least_change_taken_as_resolved": "0.75 V"}}}, "limits": "There is no silicon channel, gate metal or fixed charge, and the layer was put at the interface by hand. The potentials have no explicit long-range electrostatics. PET-MAD's energies favour large dipoles more than r²SCAN's do, so it probably exaggerates differences between layers. The slab's free faces can set its gap. The melt's height is fixed by an assumed volume for each oxide, which the added thickness mostly repeats.", "zero_of_the_shifts": "The blank only adds HfO₂ to HfO₂, which should shift nothing, yet its vacuum step lies 0.26 ± 0.05 V from that of the stack with no layer, for an unknown cause. So the zero of these shifts is unsure by about that much, and those from the blank were mostly more negative than the measured ones.", "cells": 112, "threshold_shift_V": {"mean": -0.326, "standard_error": 0.083}, "added_thickness_angstrom": {"mean": 4.197, "standard_error": 0.025}, "slab_gap_r2SCAN_plus_HSE06_opening_eV": {"mean": 3.208, "standard_error": 0.07}, "energy_per_cation_from_crystalline_oxide_eV": {"mean": -0.004, "standard_error": 0.036}, "single_cells_shifts_V": [-0.12, -0.35, 0.7, -1.41, 0.73, 0.46, -0.17, -0.7, -1.57, -0.61, 0.35, 1.73, -0.6, -0.11, -0.57, -1.14, 0.11, -0.27, -0.07, 0.48, -0.47, 0.8, 0.41, -0.93, -0.26, -0.31, 1.01, -0.69, -0.18, -0.29, -0.04, -1.29, -0.96, 0.19, -0.27, -0.74, -0.04, 0.31, -0.01, 0.51, -1.17, 1.04, -0.58, -0.39, 0.05, 0.37, -0.81, 0.59, -0.05, -1.92, -0.93, -0.3, -0.39, 0.21, 0.86, -0.06, 0.03, -0.28, 0.92, -0.32, -0.34, -0.63, -0.45, -1.07, -0.64, 1.55, -3.56, -0.44, -2.21, -0.64, -1.15, -0.03, -1.09, -0.31, -0.51, -0.39, -3.41, -0.14, -1.04, -0.74, -0.41, -1.4, 0.93, -0.2, -0.43, -0.64, -2.54, -0.31, -0.2, -1.13, -1.92, -0.69, 0.48, 1.05, -0.53, -0.14, -0.98, 0.86, -1.88, -0.98, 0.34, -0.34, 0.76, -0.26, 0.25, -0.49, 0.22, 0.47, -1.08, 0.7, 0.96, -0.27], "report": "Means over 112 cells, each ± its standard error. Learned potentials melted, quenched and relaxed them, and r²SCAN relaxed their middles further.\nLeft out: 12 because no chain of bonds joined the silica to the hafnia; 3 because the gap was under 0.2 eV; 1 because an atom of the melt reached an outer face.\nThreshold shift from the blank: −0.33 ± 0.08 V. Single cells scatter by 0.87 V, with quartiles of −0.69, −0.30 and +0.21 V.\nThat is a dipole of −0.12 ± 0.03 D for each added cation, counted positive where the hafnia's side is positive.\nFrom the stack with no layer, the shift would be −0.07 ± 0.09 V. The check against measurements didn't settle which zero is better.\nFormal ionic charges on the same atoms, with no electronic screening, would give −0.40 ± 0.46 V from the blank.\nIn 3 of the cells, HSE06 at fixed atoms moves the shift by −0.03 ± 0.03 V. That isn't included.\nNo measured shift was compared for Mo.\nNo measured shift was compared for Pa.\nMo: effective coordination number 4.1, with Mo–O bonds of 1.79 Å. Of its oxygens, 16% also bind Si and 44% Hf. Its depths have a standard deviation of 2.0 Å.\nPa: effective coordination number 5.3, with Pa–O bonds of 2.17 Å. Of its oxygens, 15% also bind Si and 49% Hf. Its depths have a standard deviation of 2.5 Å.\nAgainst the stack with no layer, Si–O–Si bridges change by +0.9 ± 0.2 a cell, and oxygens on just one Si by −1.7 ± 0.3. Against the blank, whose HfO₂ itself opens about two bridges, they change by +2.9 ± 0.2 and −5.7 ± 0.3.\nIn 21 of the 112 cells in the mean, cutting 3 bonds or fewer would part the two films. The other 91 have a mean shift of −0.35 ± 0.09 V.\nThe outermost cations' strongest Bragg peak has a median of 1.00 in the hafnia and 0.58 in the silica.\nThickness added to the stack with no layer: +4.20 ± 0.02 Å. The melt was held 3.96 Å taller, by an assumed 54.6 Å³ for each added cation with its oxygen, so this thickness mostly repeats an input.\nGap of the whole slab: 3.21 ± 0.07 eV, against 5.10 in the blank. It is r²SCAN's mean of 2.10 eV, plus the 1.11 eV that HSE06 adds in 3 of the cells.\nIn r²SCAN the highest filled state lies 93% on O, with 46% in the two unmelted outer layers. In r²SCAN the lowest empty state lies 54% on Mo, 36% on O, 7% on Pa, with 1% in the two unmelted outer layers. A state's shares are as our DFT code divides it among the atoms, and another division would give other shares.\nEnergy to take in a cation from MoO₃ (space group 52, relaxed in r²SCAN in VASP) and Pa₂O₅ (space group 15, relaxed in r²SCAN in VASP): −0.00 ± 0.04 eV. It includes what the fast quench leaves in the glass.\nr²SCAN's root mean square force on the melted atoms was 0.27 eV/Å before it relaxed them. The largest force left in a cell has a median of 0.11 eV/Å, and is at most 2.00.", "run_times": ["melt and quench of 2 cells with the learned potential PET-MAD, 64 runs (175 atoms): 2,319 to 5,600 s each on 4 vCPUs (AMD EPYC, Intel Xeon).", "r²SCAN relaxation in our DFT code, 127 runs (175 atoms): 278 to 2,631 s each on 16 vCPUs (AMD EPYC, Intel Xeon).", "HSE06 single point in our DFT code, 3 runs (175 atoms): 526 to 643 s each on 16 vCPUs (AMD EPYC)."]}